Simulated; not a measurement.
{"formula": "CuCoSe4", "space_group": "P2_1/c", "property": "magnetic moments under pressure", "method": {"name": "r²SCAN, from cells of slightly less and more volume with the shape and atoms relaxed, at 0 K", "program": "dft", "known_error": "In our tests of r²SCAN on three strongly magnetic metals, the net moment's fall with pressure was within 12% of the measured one in two of them, but three times too small in YFe₂, and in 29 crystals whose d ln m/d ln V was 1 or more, another meta-GGA found no magnetic order in half, and typically differed by a factor of two in the rest."}, "notes": ["The remaining notes are on the crystal's structure and ground state.", "Without a U, r²SCAN can turn an insulating sulfide or selenide with moments into a metal, as r²SCAN did GaV₄S₈ in our tests, though most such metals had no gap in HSE06 either.", "r²SCAN can give a metal moments that are too large, or that the real one lacks, and can choose the wrong order."], "structure": {"cell": {"a": 6.083, "b": 5.94, "c": 5.953, "beta": 91.32}, "sites": [["Cu", "2a", 0, 0, 0], ["Co", "2d", 0.5, 0, 0.5], ["Se", "4e", 0.1238, 0.1072, 0.3906], ["Se", "4e", 0.3983, 0.6257, 0.374]], "relaxed_in": "r²SCAN", "starting_structure": "a guess, made by putting other elements into another crystal's structure, and relaxing or resizing it with learned potentials"}, "values": {"log_moment_slope_with_log_volume": 3.91, "hydrostatic_bulk_modulus_GPa": 82.0}, "ground_state": {"method": "r²SCAN", "program": "dft", "energy_above_hull_meV_per_atom": 18, "magnetic_order": "ferromagnetic"}, "notes_on_the_results": {"notes": ["With 2% less and more volume (steps of 0.02 in ln V), and the shape and atoms relaxed, in the same magnetic order, the pressure changes by +1.73 and −1.55 GPa, which is a bulk modulus of 82.0 GPa. Each 1% of volume changes a by 0.43%, b by 0.28% and c by 0.29%, and the angles too.", "The integral of the spin density's size, which is 0.20 μB per atom, changes by −7.89% when squeezed and by +7.77% when stretched, so d ln m/d ln V is 3.91. The net moment changes by −0.006 and +0.005 μB per formula unit."]}, "run_times": {"this_property": ["r²SCAN relaxation in a fixed cell, 9 runs (12 atoms, 400 k-points, spin-polarised): from 52 s (2 steps) to 2.2 min (3 steps) on 16 vCPUs, summing to 14 min."]}}